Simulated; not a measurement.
{"formula": "V4O7", "space_group": "P-1", "property": "the paramagnet's gap, local moments and mass enhancement, from its d electrons' repulsion", "method": {"name": "DFT+DMFT, starting from the crystal as relaxed in r²SCAN+U (U = 1 eV on V)", "program": "w2dynamics 1.1.5; Quantum ESPRESSO 7.5; TRIQS 4.0.2", "settings": {"double_counting": "following", "bands": "pbesol", "kelvin": 600, "anion_u": true}, "run_in": "PBEsol+DMFT at 600 K", "in_general": "Dynamical mean-field theory solves open d shells' density–density repulsion by quantum Monte Carlo, without magnetic order, spin–orbit coupling or correlations between atoms. It starts from DFT, with a fixed U lowering anions' p levels. U is from linear response (±0.5 eV), and J 70% of the atom's. Gaps are mostly within 1 eV of measurement (Fe₂O₃'s is nearly doubled), γ within about threefold. Some Mott insulators stay metallic. This calculation starts from PBEsol's bands. In our tests its gaps on r²SCAN's and PBEsol's bands differed by up to about 0.8 eV, either way. On r²SCAN's its γ was lower in 9 of 10 metals, typically by 15%, and so further below measurement in 8. On r²SCAN's bands over a third of the high-spin oxides of Mn, Fe and Co didn't settle, and so got no values. On PBEsol's, the fluoride MnF₂'s gap is 2 to 4 eV too narrow. Quantum ESPRESSO gives the bands and U. TRIQS gives the orbitals and lattice sums, and w2dynamics the Monte Carlo, which TRIQS repeats. Our own scripts run the loop, fit the self-energy, and derive gaps, masses and γ."}, "values": {"paramagnet's_state_by_DMFT_(insulator_semimetal_bad_metal_damped_metal_or_Fermi_liquid)": null, "paramagnet's_gap_by_DMFT_in_eV": null, "magnetic_ions'_share_of_the_states_at_the_poorer_edge_of_the_gap_by_DMFT_taken_as_0_if_there_is_no_gap_or_a_wide_band_sets_it_in_%": null, "mass_enhancement_by_DMFT": null, "electronic_heat_capacity_coefficient_γ_by_DMFT_per_formula_unit_in_mJ/(mol_K²)": null, "paramagnet's_largest_lasting_local_moment_along_one_axis_by_DMFT_in_μB": null, "largest_instantaneous_local_moment_along_one_axis_by_DMFT_in_μB": null}, "structure": {"cell": {"a": 5.553, "b": 6.854, "c": 6.966, "alpha": 63.31, "beta": 71.54, "gamma": 76.48}, "sites": [["V", "2i", 0.193, 0.0972, 0.2565], ["V", "2i", 0.1868, 0.102, 0.7542], ["V", "2i", 0.2754, 0.6319, 0.5925], ["V", "2i", 0.2776, 0.6259, 0.0893], ["O", "2i", 0.03, 0.1689, 0.0155], ["O", "2i", 0.0852, 0.4001, 0.2513], ["O", "2i", 0.1656, 0.7726, 0.302], ["O", "2i", 0.2008, 0.944, 0.5727], ["O", "2i", 0.3576, 0.3294, 0.5929], ["O", "2i", 0.4041, 0.525, 0.8496], ["O", "2i", 0.4528, 0.8902, 0.8708]], "relaxed_in": "r²SCAN+U (U = 1 eV on V)", "starting_structure": "a measured one from the Crystallography Open Database"}, "notes_on_the_results": {"notes": ["DFT+DMFT of the paramagnet at 600 K, by w2dynamics and TRIQS on Quantum ESPRESSO's PBEsol bands without spin. The p levels are lowered by a fixed U, from linear response in other compounds: 8 eV on O. The d shells have U from linear response and J at 70% of the free atom's: 5.9 and 0.64 eV for V1; 6.0 and 0.64 eV for V2; 5.9 and 0.64 eV for V3; 5.9 and 0.64 eV for V4.", "The paramagnet is an insulator, with a gap of 1.4 eV, where the bands have none. In their nearest 0.5 eV, the main bodies of states are 38% V1 d, 2% V2 d, 41% V3 d and 2% V4 d on the filled side and 6% V1 d, 50% V2 d, 5% V3 d and 32% V4 d on the empty one.", "The sites of V have unlike valences. A gap between such sites probably comes out too wide here, as that of charge-ordered Fe₃O₄ does on PBEsol's bands, at 3.7 eV.", "The ground state has only 1.4 μB on V1 and 1.4 μB on V3, so its atoms were relaxed for a lower spin state than this one. Either may be wrong: the anions' U favours high spins, and on PBEsol's bands gives one to the low-spin LiCoO₂. Charge has moved from one kind of d shell to another, further than the density would allow if it were recalculated. So the numbers here are in doubt, and none counts as a result.", "V1's d shell holds 3.76 electrons with its share of the bonds (2.96 in the bands), and that number fluctuates by ±0.75. Electrons in each orbital, lowest level first (x lies along a, and z at right angles to a and b): t₂g (dyz) 1.03; t₂g 1.04; t₂g 1.04; eg 0.31; eg 0.33.", "V1's moment is 2.98 μB at any instant, as a root mean square along one axis, and 2.84 μB of that lasts rather than being screened. Its d states peak at about −1.0, +2.4 and +3.8 eV from the middle of the gap.", "V2's d shell holds 1.55 electrons with its share of the bonds (2.90 in the bands), and that number fluctuates by ±0.88. Electrons in each orbital, lowest level first: t₂g 0.20; t₂g 0.24; t₂g 0.30; eg 0.39; eg 0.42.", "V2's moment is 1.19 μB at any instant, as a root mean square along one axis, and 0.03 μB of that lasts rather than being screened. Its d states peak at about +1.2 and +3.2 eV from the middle of the gap.", "V3's d shell holds 3.76 electrons with its share of the bonds (2.96 in the bands), and that number fluctuates by ±0.75. Electrons in each orbital, lowest level first: t₂g 1.03; t₂g 1.03; t₂g 1.04; eg 0.31; eg 0.35.", "V3's moment is 2.99 μB at any instant, as a root mean square along one axis, and 2.85 μB of that lasts rather than being screened. Its d states peak at about −1.1 and +2.6 eV from the middle of the gap.", "V4's d shell holds 1.46 electrons with its share of the bonds (2.87 in the bands), and that number fluctuates by ±0.88. Electrons in each orbital, lowest level first: t₂g 0.17; t₂g 0.23; t₂g 0.26; eg 0.39; eg 0.42.", "V4's moment is 1.15 μB at any instant, as a root mean square along one axis, and 0.05 μB of that lasts rather than being screened. Its d states peak at about +1.4 and +3.4 eV from the middle of the gap. Peaks that lie over 1 eV away are rough, and may merge. A broad band may give none, though it holds many states. The gap is found from a self-energy that is continued from imaginary frequencies, so gaps that differ by under about 0.4 eV may differ only by noise."]}, "run_times": {"this_calculation": ["Quantum ESPRESSO, DFPT@PBEsol linear-response Hubbard U with its ground state (22 atoms, 4 perturbed atoms, coarse k- and q-meshes): 55 min on 16 vCPUs (AMD EPYC)."]}}